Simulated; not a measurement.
{"formula": "Ga5P3Se2S", "space_group": "Pmm2", "property": "lattice thermal conductivity", "of": {"temperature_K": 600}, "method": {"name": "the phonons' Boltzmann equation with three-phonon, four-phonon and isotope scattering, and wave-like tunnelling between branches, on forces from r²SCAN", "program": "The DFT code, phono3py 4.13 and FourPhonon 1.3, with our own scripts for the force constants", "known_error": "In our test of r²SCAN near 300 K on 44 crystals that are bonded in three dimensions, it lay typically 13% above single crystals' measured values and 50% above polycrystals', and one in ten was off by a factor of 2."}, "notes": ["The crystal is taken as perfectly ordered, and any mixing of its elements on one kind of site, as in a solid solution, would usually lower the conductivity, and greatly if their masses differ widely.", "The conductivity is a mean over directions, for the perfect lattice as it is at 0 K, whether or not that survives to this temperature.", "The force constants were fitted to the forces in 128 randomly displaced supercells, with Born charges found by perturbation theory with r²SCAN.", "The strongest bonds set the cubic forces' share, which says little of a loosely held atom.", "The carriers' medians are weighted by the heat that each mode carries, and that of the free path needn't be the product of the other two. These medians follow whichever modes still carry the heat, so more scattering can raise them.", "The carriers' speed along a direction is only its part that way, and the figures that name no direction are of the mean.", "Branches are counted from the lowest at each wavevector.", "The phonons' mesh has 825 wavevectors, and a listed mode's share of the heat is that of all its equivalent wavevectors together. The modes nearest Γ also stand for the longer waves that the mesh misses, so their shares, and those of the lowest frequencies, depend on the mesh. The four-phonon rates are sampled at random, so the lifetime and share of a mode that is scattered mostly that way can be far off.", "Tunnelling between branches is in the conductivity, and is left out of the shares of the heat and of the medians.", "An element's sites are numbered in the order in which the structure lists them.", "Wavevectors q are in the reciprocal axes of the conventional cell.", "The remaining notes are on the crystal's structure and ground state.", "The gap in r²SCAN is typically 20 to 30% too narrow, by our tests."], "values": {"conductivity_W_per_m_K": 7.5, "conductivity_by_axis_W_per_m_K": {"a": 11, "b": 5.1, "c": 6.5}, "isotopically_pure_conductivity_W_per_m_K": 7.7, "conductivity_in_100_nm_grains_W_per_m_K": 4.4, "conductivity_by_axis_within_one_100_nm_grain_W_per_m_K": {"a": 6.7, "b": 2.9, "c": 3.5}, "frequency_below_which_heat_is_carried_in_100_nm_grains_cm-1": {"50%": 67, "90%": 134}, "percent_of_heat_by_the_lowest_three_branches_in_100_nm_grains": 59, "lattice_thermal_diffusivity_mm2_per_s": 4.1, "isochoric_heat_capacity_MJ_per_m3_K": 1.83, "heat_carriers": {"median_free_path_nm": 73, "median_speed_km_per_s": 2.4, "median_lifetime_ps": 29, "percent_of_heat_capacity_that_carries_half_the_heat": 1.3}, "heat_carriers_along_the_best_direction": {"median_speed_km_per_s": 1.9, "median_lifetime_ps": 27, "percent_of_heat_capacity_that_carries_half_the_heat": 1.1}, "heat_carriers_along_the_worst_direction": {"median_speed_km_per_s": 1.7, "median_lifetime_ps": 31, "percent_of_heat_capacity_that_carries_half_the_heat": 0.46}, "frequency_below_which_heat_is_carried_cm-1": {"50%": 55, "90%": 107}, "percent_of_heat_by_frequency_cm-1": {"0 to 40": 31, "40 to 60": 27, "60 to 80": 22, "80 to 100": 8, "100 to 120": 4, "120 to 140": 2, "140 to 160": 1, "over 160": 4}, "percent_of_heat_by_branch": {"1": 27, "2": 24, "3": 21, "4": 8, "5": 6, "6": 2, "7 to 33": 13}, "modes_that_carry_the_most_heat": [{"branch": 3, "at": "q = (0, 0, 1/11)", "equivalent_wavevectors": 2, "frequency_cm-1": 26, "speed_km_per_s": 4.6, "lifetime_ps": 110, "percent_of_heat": 2.3}, {"branch": 3, "at": "q = (1/15, 1/5, 1/11)", "equivalent_wavevectors": 8, "frequency_cm-1": 46, "speed_km_per_s": 4.2, "lifetime_ps": 37, "percent_of_heat": 2.1}, {"branch": 1, "at": "q = (1/15, 1/5, 1/11)", "equivalent_wavevectors": 8, "frequency_cm-1": 24, "speed_km_per_s": 2.5, "lifetime_ps": 100, "percent_of_heat": 2.0}, {"branch": 3, "at": "q = (1/15, 0, 0)", "equivalent_wavevectors": 2, "frequency_cm-1": 31, "speed_km_per_s": 5.1, "lifetime_ps": 71, "percent_of_heat": 2.0}, {"branch": 3, "at": "q = (0, 1/5, 0)", "equivalent_wavevectors": 2, "frequency_cm-1": 32, "speed_km_per_s": 5.2, "lifetime_ps": 52, "percent_of_heat": 1.5}, {"branch": 3, "at": "q = (1/15, 1/5, 0)", "equivalent_wavevectors": 4, "frequency_cm-1": 37, "speed_km_per_s": 4.3, "lifetime_ps": 45, "percent_of_heat": 1.5}, {"branch": 2, "at": "q = (1/15, 0, 1/11)", "equivalent_wavevectors": 4, "frequency_cm-1": 22, "speed_km_per_s": 2.6, "lifetime_ps": 120, "percent_of_heat": 1.4}, {"branch": 3, "at": "q = (1/15, 0, 1/11)", "equivalent_wavevectors": 4, "frequency_cm-1": 42, "speed_km_per_s": 5.0, "lifetime_ps": 30, "percent_of_heat": 1.3}], "heat_capacity_weighted_anharmonic_linewidth_percent_of_frequency": 1.8, "cubic_forces_at_classical_thermal_displacements_percent_of_harmonic": 22, "four_phonon_percent_of_heat_carrying_phonons_scattering": 21, "tunnelling_percent_of_conductivity": 2}, "structure": {"cell": {"a": 3.85, "b": 11.437, "c": 5.493}, "sites": [["Ga", "1a", 0, 0, 0], ["Ga", "2g", 0, 0.3416, 0.0083], ["Ga", "2h", 0.5, 0.1653, 0.4971], ["P", "1c", 0.5, 0, 0.7511], ["P", "2g", 0, 0.1693, 0.2487], ["Se", "2h", 0.5, 0.3456, 0.7293], ["S", "1b", 0, 0.5, 0.2422]], "relaxed_in": "r²SCAN", "starting_structure": "a calculated one, made by putting other elements into a structure from the Materials Project or the Crystallography Open Database and relaxing it with the learned potential PET-OMat"}, "ground_state": {"method": "r²SCAN", "program": "dft", "energy_above_hull_meV_per_atom": 5, "magnetic_order": "none"}, "notes_on_the_results": {"notes": ["The conductivity would be 34% higher without four-phonon scattering, and 1% lower in the relaxation-time approximation.", "Our own correction for the longest sound waves, which phono3py's mesh samples poorly, gives 10% of the conductivity.", "The grains' walls are taken to scatter every phonon. The conductivity in grains includes 0.16 W/(m K) of tunnelling, which was calculated again with the walls' scattering added to the modes' widths. The values by axis within one grain include tunnelling.", "By the fitted force constants, the lowest optical mode at Γ is 53 cm⁻¹, moving the atoms mostly along a, with 54% of its kinetic energy on Ga (38% on Ga2 and 15% on Ga3) and 40% on Se; and the lowest mode of the waves that double the cell, at q = (0, 1/2, 0), is 22 cm⁻¹, moving the atoms mostly along a, with 60% of its kinetic energy on Ga (27% on Ga3 and 19% on Ga2), 22% on Se and 18% on P (12% on P2). Under 40 cm⁻¹ the fit can be off by tens of cm⁻¹, and can hide a weak instability. A mode can be low because its atoms are heavy, so these shares needn't show which atom is held most loosely.", "A separate calculation of its harmonic spectrum, by frozen waves, found no imaginary mode at its own wavevectors."]}, "run_times": {"this_property": ["Drawing of randomly displaced supercells: 1 s on 4 vCPUs (AMD EPYC).", "r²SCAN single point, 130 runs: from 7 s (33 atoms, 12 k-points) to 25 s (55 atoms, 12 k-points) on 16 vCPUs (AMD EPYC), summing to 29 min.", "r²SCAN single point, 2 runs (33 atoms, 10 k-points): 17 to 20 s each on 4 vCPUs (AMD EPYC).", "r²SCAN DFPT permittivity and Born charges with their ground state (11 atoms, 64 k-points, 216-point k-mesh for the density and further k-points of its own for the field's response): 68 s on 16 vCPUs (AMD EPYC).", "phono3py and FourPhonon, phonon Boltzmann transport with three-phonon scattering and randomly sampled four-phonon processes, after a fit of force constants to given forces (11 atoms, 825 three-phonon q-points): 3.0 min on 16 vCPUs (AMD EPYC).", "Together these used 8.8 vCPU-hours."]}}